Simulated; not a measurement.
{"formula": "Y2ZnS4", "space_group": "Pnma", "property": "vacancy", "of": {"defect": "S vacancy", "site": ["S", "8d", 0.1679, 0.5158, 0.2463], "charge": 0}, "method": {"name": "r²SCAN supercell, relaxed in a fixed cell", "program": "dft", "known_error": "In 25 pure metals the vacancy's energy was 0.3 eV from the measured one on average and up to 1.1 eV off, and five vacancies other than O's in compounds with a gap were 0.2 to 1.1 eV too low; no alloy or metallic compound was checked, and of magnetic compounds only two oxides, whose O vacancies were 0.3 and 0.9 eV too high."}, "notes": ["It is in a supercell of 84 atoms that repeats every 10.1 Å.", "In the compound the chemical potential of S is at most its element's, and wherever it is lower, the vacancy costs less by as much.", "Only the neutral defect was calculated, though in a crystal with a gap a charged one may cost less.", "An element's sites are numbered in the order in which the structure lists them.", "The remaining notes are on the crystal's structure and ground state.", "The gap in r²SCAN is typically 20 to 30% too narrow, by our tests."], "caution": "The crystal's structure or ground state is in some doubt; see the notes after the results.", "values": {"formation_energy_with_its_atom_put_in_its_element_eV": 4.11, "the_same_with_no_atom_moved_eV": 4.67, "element_as": "orthorhombic S₈ (space group Fddd)", "change_of_net_moment_muB": 0.0}, "structure": {"cell": {"a": 13.518, "b": 7.892, "c": 6.306}, "sites": [["Y", "4a", 0, 0, 0], ["Y", "4c", 0.2336, 0.25, 0.4947], ["Zn", "4c", 0.4081, 0.25, 0.912], ["S", "4c", 0.0687, 0.25, 0.7414], ["S", "4c", 0.4096, 0.25, 0.2738], ["S", "8d", 0.1679, 0.5158, 0.2463]], "relaxed_in": "r²SCAN", "starting_structure": "a calculated one from the Materials Project"}, "ground_state": {"method": "r²SCAN", "program": "dft", "energy_above_hull_meV_per_atom": 17, "magnetic_order": "none"}, "notes_on_the_results": {"notes": ["Of the sites that DFT relaxed, the cheapest is S3.", "Relaxing moves the nearest atoms: 1 Zn by 0.75 Å inwards; 3 Y by 0.07 Å outwards.", "The crystal's gap in r²SCAN is 2.77 eV, and the vacancy leaves 2.0 electrons in it, about 0.9 eV above the valence band.", "A learned potential (PET-OMat) gave DFT its first guesses. It also pushed the atoms around this vacancy to look for other minima, and the lowest that it reached in that way led DFT to the same energy as another starting structure. From the undistorted crystal, DFT reached the same energy. Also relaxed: S1, 0.04 eV higher (its largest move is Zn's 0.73 Å and its highest filled level lies about 0.9 eV above the valence band); S2, 0.13 eV higher (its largest move is Zn's 0.83 Å and its highest filled level lies about 0.7 eV above the valence band).", "The remaining notes are on the crystal's structure and ground state.", "Learned potentials relaxed some other structures of this formula and put them higher, and DFT didn't calculate them, so one may still be lower."]}, "run_times": {"this_property": ["The learned potential PET-OMat, relaxations of a supercell with a vacancy (83 atoms, 3 defect positions): 78 s on 16 vCPUs (AMD EPYC).", "r²SCAN relaxation in a fixed cell, 9 runs (4 k-points): from 29 s (83 atoms, 8 steps) to 87 s (83 atoms, 10 steps) on 16 vCPUs, summing to 7.4 min.", "r²SCAN single point, 22 runs (83 atoms): from 19 s (4 k-points) to 73 s (4 k-points, spin-polarised) on 16 vCPUs, summing to 15 min.", "r²SCAN single point, 2 runs (28 atoms): 20 s (12 k-points) and 42 s (36 k-points) on 4 vCPUs (Intel Xeon).", "Together these used 6.3 vCPU-hours.", "Its runs, timed or not, include those on the perfect crystal, but not any shared ones behind its element's energy."]}}